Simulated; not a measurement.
{"material": "amorphous Al₀.₅In₀.₅O₁.₀₉N₀.₂₇ on GaN", "family": "amorphous insulators on GaN and silicon carbide", "design": {"channel": "GaN", "host": "In", "guest": "Al", "share": 0.5, "nitrogen": 0.2}, "what": "one cell of amorphous Al₀.₅In₀.₅O₁.₀₉N₀.₂₇", "formula": "Al26In26N14O57", "method": "Quenched from the melt with the learned potential PET-MAD, which also gave the vibrations, and relaxed with its cell in r²SCAN (our DFT code). The gap with vibrations is from one snapshot, so its difference from the gap at rest is noisy. A gap is at Γ. It passes over one filled level for every 20 anions, and up to as many empty ones that are spread over fewer than ten atoms. The optical permittivity is from r²SCAN in VASP.", "check_against_measurements": {"summary": "Barriers for holes were compared with 18 photoemission values from three groups, mostly of simple oxides on GaN. A change of insulator within one group's values was 0.63 eV off, against 1.03 eV for predicting no change, but among the metal oxides alone it was hardly better than predicting no change. Barriers for electrons failed the same check (1.6 eV off, no better than no change), and oxynitrides, the interface's own dipole and the other properties are unchecked.", "properties": {"barrier for holes": {"bar": "missed, with an error in a change of 0.63 eV, where 0.5 was allowed and predicting no change gives 1.03", "least_change_taken_as_resolved": "0.65 eV"}}, "failed": {"barrier for electrons": "an error in a change of 1.63 eV, against a bar of 0.50 and 1.60 for predicting no change"}}, "known_limit": "Against 12 measured cases on GaN and SiC, ten of this method's conduction edges were within about 0.8 eV, as often high as low. MgO's was about 3 eV too low, and that of an oxide of Al and Ti 1.5 eV too high. So a change in the barrier for electrons between insulators was no better than predicting none.", "caveats": ["By our own rule, a cell is partly crystallised if its cations' strongest Bragg peak is over half a perfect crystal's. Glassy ones have 0.15 to 0.4 of it, and some lie between.", "The hybrid's gaps of these glasses can miss those of real films by about 2 eV either way. Silica's is 9.9 eV against a measured 8.9 (Afanas'ev and Stesmans, 2000), and MgO's barriers on GaN are 2.3 eV for holes and 0.1 for electrons, against a measured 1.2 and 2.8 (Supardan and colleagues, 2019)."], "quench_ps": 13.8, "partly_crystallised": false, "density_g_cm3": 4.911, "optical_permittivity_zz": 3.934, "gap_ev": {"r2scan": 1.482, "hse06": 2.427, "dielectric_dependent_pbe0": 3.189, "dielectric_dependent_pbe0_with_vibrations": 3.267}, "cations": {"Al": {"anions_around": 4.192, "median_bond_angstrom": 1.812}, "In": {"anions_around": 4.731, "median_bond_angstrom": 2.151}}, "largest_force_left_ev_angstrom": 0.049, "structure_from_learned_potential": {"lattice_angstrom": [[11.752, 0.0, 0.0], [0.0, 11.752, 0.0], [0.0, 0.0, 11.752]], "sites_fractional": [["Al", 0.3367, 0.8204, 0.1935], ["Al", 0.2227, 0.0291, 0.8444], ["O", 0.6873, 0.7394, 0.3119], ["Al", 0.6032, 0.6967, 0.5902], ["N", 0.765, 0.1017, 0.565], ["O", 0.4955, 0.1798, 0.378], ["O", 0.7125, 0.8022, 0.5298], ["In", 0.5178, 0.553, 0.9847], ["In", 0.5232, 0.4391, 0.7014], ["O", 0.4391, 0.1411, 0.0173], ["In", 0.6414, 0.7889, 0.8385], ["O", 0.3944, 0.3045, 0.7246], ["Al", 0.3069, 0.4205, 0.4739], ["N", 0.9292, 0.5418, 0.3917], ["N", 0.1438, 0.9066, 0.2366], ["N", 0.2584, 0.2315, 0.1448], ["Al", 0.3504, 0.7116, 0.4777], ["In", 0.4162, 0.311, 0.0842], ["N", 0.7556, 0.9177, 0.8168], ["In", 0.7164, 0.4531, 0.1208], ["O", 0.9364, 0.0931, 0.1893], ["O", 0.3717, 0.5297, 0.7491], ["O", 0.1677, 0.4193, 0.5747], ["O", 0.961, 0.0232, 0.8685], ["In", 0.6056, 0.1013, 0.4991], ["In", 0.0949, 0.5722, 0.4808], ["O", 0.1982, 0.3896, 0.9011], ["O", 0.2718, 0.784, 0.8425], ["Al", 0.5504, 0.5198, 0.4317], ["O", 0.0871, 0.7085, 0.6112], ["O", 0.1339, 0.9302, 0.7582], ["Al", 0.9219, 0.3619, 0.8999], ["Al", 0.6899, 0.8662, 0.3897], ["In", 0.3104, 0.0595, 0.1174], ["O", 0.7972, 0.9563, 0.3531], ["Al", 0.1925, 0.3382, 0.2396], ["O", 0.0947, 0.8394, 0.9905], ["O", 0.918, 0.324, 0.5271], ["Al", 0.8721, 0.0801, 0.3291], ["In", 0.3203, 0.5636, 0.2309], ["O", 0.1751, 0.0498, 0.9944], ["O", 0.1338, 0.92, 0.5141], ["O", 0.8553, 0.6436, 0.6365], ["Al", 0.5813, 0.6751, 0.2272], ["O", 0.07, 0.3309, 0.3245], ["Al", 0.8166, 0.9969, 0.932], ["O", 0.8607, 0.387, 0.1993], ["In", 0.248, 0.4044, 0.7352], ["O", 0.5436, 0.8141, 0.6864], ["O", 0.1551, 0.6138, 0.9401], ["N", 0.5983, 0.3126, 0.1116], ["O", 0.489, 0.6672, 0.5], ["In", 0.7657, 0.9454, 0.6493], ["In", 0.0334, 0.9696, 0.1094], ["O", 0.5613, 0.9417, 0.4147], ["Al", 0.2057, 0.9193, 0.3804], ["O", 0.0247, 0.1203, 0.6312], ["O", 0.7788, 0.203, 0.3164], ["O", 0.5563, 0.9275, 0.9585], ["Al", 0.2282, 0.7584, 0.9805], ["Al", 0.0145, 0.1391, 0.778], ["Al", 0.4911, 0.0514, 0.9108], ["O", 0.4578, 0.4282, 0.5148], ["Al", 0.2218, 0.497, 0.0071], ["O", 0.3106, 0.032, 0.4059], ["In", 0.1621, 0.2372, 0.988], ["Al", 0.0063, 0.626, 0.9259], ["O", 0.5637, 0.4174, 0.8819], ["O", 0.9422, 0.5042, 0.8572], ["In", 0.8056, 0.7222, 0.0581], ["O", 0.9926, 0.0862, 0.4199], ["N", 0.4512, 0.1032, 0.5893], ["O", 0.7082, 0.3859, 0.7021], ["O", 0.9958, 0.2839, 0.0041], ["N", 0.2601, 0.6975, 0.127], ["O", 0.7654, 0.1284, 0.9869], ["N", 0.6571, 0.6155, 0.1032], ["O", 0.9811, 0.7454, 0.8219], ["O", 0.267, 0.2603, 0.4794], ["O", 0.4864, 0.7669, 0.1567], ["In", 0.0946, 0.7358, 0.1889], ["In", 0.6107, 0.2616, 0.2789], ["O", 0.9216, 0.2588, 0.7883], ["In", 0.3874, 0.7001, 0.7501], ["In", 0.0773, 0.2513, 0.487], ["In", 0.8609, 0.2262, 0.1069], ["O", 0.5653, 0.1525, 0.8201], ["O", 0.4144, 0.9634, 0.2139], ["In", 0.0003, 0.506, 0.2189], ["In", 0.7727, 0.5446, 0.7619], ["O", 0.7901, 0.3658, 0.9734], ["O", 0.1479, 0.4407, 0.1307], ["O", 0.3, 0.4102, 0.319], ["O", 0.1323, 0.6051, 0.305], ["O", 0.1563, 0.1664, 0.8157], ["O", 0.9353, 0.8865, 0.6162], ["O", 0.7591, 0.6644, 0.893], ["O", 0.3302, 0.8787, 0.0381], ["O", 0.6043, 0.6108, 0.7199], ["Al", 0.4245, 0.9396, 0.3579], ["Al", 0.3696, 0.157, 0.4642], ["O", 0.6565, 0.4137, 0.3589], ["N", 0.3721, 0.0378, 0.8054], ["In", 0.6459, 0.264, 0.934], ["N", 0.9641, 0.6409, 0.0874], ["Al", 0.0084, 0.0007, 0.5425], ["O", 0.4918, 0.7153, 0.9164], ["Al", 0.4386, 0.1657, 0.7319], ["Al", 0.1724, 0.833, 0.6383], ["In", 0.808, 0.6506, 0.4546], ["Al", 0.029, 0.8829, 0.8628], ["N", 0.3284, 0.812, 0.3585], ["N", 0.3178, 0.7972, 0.6076], ["O", 0.2781, 0.5786, 0.4749], ["O", 0.8669, 0.896, 0.0367], ["O", 0.6675, 0.5719, 0.5132], ["Al", 0.9549, 0.7434, 0.6723], ["N", 0.3709, 0.4839, 0.061], ["In", 0.4147, 0.9384, 0.654], ["O", 0.4955, 0.5731, 0.2966], ["In", 0.8107, 0.2532, 0.6457], ["Al", 0.4694, 0.8264, 0.0193], ["In", 0.8341, 0.3792, 0.3841]]}, "structure_after_r2scan": {"lattice_angstrom": [[11.877, -0.103, -0.103], [-0.103, 11.64, -0.066], [-0.103, -0.066, 11.729]], "sites_fractional": [["Al", 0.3415, 0.8169, 0.1911], ["Al", 0.2227, 0.0339, 0.8425], ["O", 0.687, 0.737, 0.3138], ["Al", 0.6014, 0.6971, 0.5894], ["N", 0.7652, 0.1032, 0.5635], ["O", 0.4964, 0.179, 0.3762], ["O", 0.7105, 0.8026, 0.5318], ["In", 0.5147, 0.5529, 0.984], ["In", 0.5222, 0.4407, 0.7023], ["O", 0.4297, 0.1389, 0.0201], ["In", 0.6411, 0.7899, 0.8374], ["O", 0.3918, 0.3058, 0.7259], ["Al", 0.3061, 0.4202, 0.4764], ["N", 0.9272, 0.5428, 0.3921], ["N", 0.1467, 0.9113, 0.2345], ["N", 0.2565, 0.2304, 0.1485], ["Al", 0.3501, 0.7108, 0.4774], ["In", 0.4139, 0.3103, 0.0841], ["N", 0.7527, 0.9216, 0.814], ["In", 0.7165, 0.4531, 0.1189], ["O", 0.9381, 0.0924, 0.1904], ["O", 0.3732, 0.5301, 0.7511], ["O", 0.1672, 0.4168, 0.5772], ["O", 0.963, 0.0227, 0.8673], ["In", 0.6051, 0.105, 0.5022], ["In", 0.0934, 0.5699, 0.4814], ["O", 0.1976, 0.391, 0.9041], ["O", 0.266, 0.778, 0.8378], ["Al", 0.5498, 0.5157, 0.4311], ["O", 0.0865, 0.7078, 0.6111], ["O", 0.1342, 0.9312, 0.7575], ["Al", 0.921, 0.3618, 0.9015], ["Al", 0.6894, 0.8659, 0.3915], ["In", 0.3036, 0.0561, 0.1224], ["O", 0.7993, 0.9524, 0.3539], ["Al", 0.192, 0.3387, 0.242], ["O", 0.0956, 0.838, 0.9904], ["O", 0.9192, 0.3234, 0.5266], ["Al", 0.873, 0.0779, 0.3283], ["In", 0.3225, 0.564, 0.2324], ["O", 0.1747, 0.0494, 0.9922], ["O", 0.1363, 0.9184, 0.5123], ["O", 0.8554, 0.6411, 0.6357], ["Al", 0.5823, 0.6724, 0.2257], ["O", 0.0716, 0.3342, 0.3265], ["Al", 0.8195, 0.9973, 0.9305], ["O", 0.8592, 0.3877, 0.1996], ["In", 0.2478, 0.4036, 0.7394], ["O", 0.5405, 0.8141, 0.6859], ["O", 0.1513, 0.6133, 0.9411], ["N", 0.5966, 0.3115, 0.1088], ["O", 0.4868, 0.6662, 0.499], ["In", 0.7706, 0.9455, 0.6471], ["In", 0.033, 0.9705, 0.1089], ["O", 0.5632, 0.9419, 0.4143], ["Al", 0.2094, 0.9172, 0.3796], ["O", 0.0278, 0.1198, 0.6307], ["O", 0.7803, 0.2, 0.3119], ["O", 0.5546, 0.931, 0.9599], ["Al", 0.2272, 0.7574, 0.9777], ["Al", 0.0152, 0.14, 0.7771], ["Al", 0.4852, 0.0525, 0.9131], ["O", 0.4568, 0.4276, 0.5167], ["Al", 0.2212, 0.5006, 0.011], ["O", 0.3144, 0.0307, 0.4058], ["In", 0.1593, 0.2389, 0.9916], ["Al", 0.0049, 0.6279, 0.9265], ["O", 0.5653, 0.4192, 0.8811], ["O", 0.9398, 0.5047, 0.8567], ["In", 0.8071, 0.7216, 0.059], ["O", 0.9933, 0.0857, 0.4194], ["N", 0.453, 0.107, 0.5894], ["O", 0.7072, 0.3849, 0.7036], ["O", 0.9946, 0.2845, 0.0064], ["N", 0.2594, 0.6933, 0.1257], ["O", 0.7688, 0.1293, 0.9857], ["N", 0.6571, 0.6157, 0.1015], ["O", 0.9807, 0.7461, 0.8206], ["O", 0.2674, 0.2599, 0.4777], ["O", 0.4871, 0.764, 0.1553], ["In", 0.0978, 0.737, 0.1872], ["In", 0.6126, 0.2557, 0.2749], ["O", 0.9231, 0.2583, 0.7885], ["In", 0.3868, 0.7023, 0.7483], ["In", 0.0772, 0.2528, 0.4887], ["In", 0.862, 0.2257, 0.1094], ["O", 0.5602, 0.1538, 0.8247], ["O", 0.4158, 0.9626, 0.2128], ["In", 0.0006, 0.5059, 0.2204], ["In", 0.7727, 0.5458, 0.7633], ["O", 0.7908, 0.3688, 0.9722], ["O", 0.1492, 0.4422, 0.1336], ["O", 0.3004, 0.4121, 0.3212], ["O", 0.1292, 0.6105, 0.3082], ["O", 0.1559, 0.1703, 0.8163], ["O", 0.9366, 0.8852, 0.6121], ["O", 0.7601, 0.6688, 0.893], ["O", 0.3317, 0.8737, 0.0362], ["O", 0.6069, 0.6129, 0.7197], ["Al", 0.4266, 0.9402, 0.3573], ["Al", 0.3719, 0.1601, 0.463], ["O", 0.6555, 0.4082, 0.3622], ["N", 0.3694, 0.0381, 0.8029], ["In", 0.6479, 0.2654, 0.933], ["N", 0.964, 0.641, 0.0877], ["Al", 0.0129, 0.9988, 0.5402], ["O", 0.4916, 0.7158, 0.9147], ["Al", 0.437, 0.1677, 0.733], ["Al", 0.1747, 0.832, 0.6395], ["In", 0.806, 0.6493, 0.4558], ["Al", 0.0328, 0.8839, 0.862], ["N", 0.3305, 0.8097, 0.3559], ["N", 0.3175, 0.7981, 0.6059], ["O", 0.2758, 0.5772, 0.4775], ["O", 0.8684, 0.8975, 0.037], ["O", 0.665, 0.5725, 0.513], ["Al", 0.9563, 0.7423, 0.6704], ["N", 0.3707, 0.4842, 0.062], ["In", 0.4167, 0.9404, 0.6512], ["O", 0.4978, 0.569, 0.295], ["In", 0.8117, 0.2565, 0.6455], ["Al", 0.4706, 0.8267, 0.0187], ["In", 0.8332, 0.3784, 0.3842]]}, "run_times": ["r²SCAN and HSE06 on the channel's crystal in our DFT code (4 atoms): 11 s on 16 vCPUs (Intel Xeon).", "melt, quench and vibrations of the glass with PET-MAD, 6 runs (123 atoms): 1,478 to 2,687 s each on 4 vCPUs (AMD EPYC, Intel Xeon).", "r²SCAN relaxation of the glass in our DFT code, 6 runs (123 atoms): 149 to 577 s each on 16 vCPUs (Intel Xeon).", "levels of the glass in our DFT code, once with HSE06 and twice with dielectric-dependent PBE0, 6 runs (123 atoms): 332 to 1,679 s each on 16 vCPUs (Intel Xeon).", "melt and quench of the insulator on the channel with PET-MAD, 10 runs (304 atoms): 1,316 to 3,670 s each on 16 vCPUs (AMD EPYC).", "r²SCAN relaxation of the stack in our DFT code, 10 runs (394 atoms): 278 to 1,284 s each on 16 vCPUs (Intel Xeon)."]}